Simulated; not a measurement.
{"series": "A molecule breaks one of a surface atom's bonds (the etchant: X₂; the proton's relay: none; the surface: Si(110), with one H on each top Si atom; the site: 1; the bond: to *SiH (a chain bond); the atom's end groups: X; the atom's bonds to the solid: 3)", "what_changes": "the halogen X", "about": "These values are gathered from the members' own records, and the series may have further members that aren't given here. A pair of members is compared in the methods that have both. The methods disagree on it if two put it in opposite orders, each by more than any stated margin, and it's otherwise too close to tell if one is within that margin. Signs are counted likewise. A percentage is null where the mean size is within the margin. Agreement between methods doesn't show that they're right.", "quantities": [{"quantity": "the largest rise on the whole way from the reactants to the products, any desorption included, in eV", "methods_and_checks": [{"for": ["F", "I"], "about": "Plane-wave PAW DFT on slabs in VASP 6.6.1, with no zero-point terms. A learned potential proposed the structures, r²SCAN+rVV10 converged them, and any other method is a single point on those. Where 17 saddles from the same search were set against experiments, mostly for small molecules on silicon and metals, r²SCAN+rVV10's energy from the gas was off by 0.38 eV on average (70% of their mean size), and too low in 16. Against seven measured activation energies of eliminations from silanes, halodisilanes and germanes in the gas, r²SCAN+rVV10 with zero-point terms was off by 0.18 eV on average (8%), and missed our mark on the changes between like reactions (0.28 eV off, or about 100% of their mean size). On those molecules ωB97M-V (7%) and CCSD(T) (5%) met our marks. The highest step of one atom's removal didn't predict the measured activation energies of eight whole etches of Si and SiO₂, and missed our mark. Three of those, all by halogens or their atoms, had a stage for which no path to a stable product was found, and the other five were off by 0.8 eV on average (about 80%). These checks, and any counts of repeated searches, are from calculations in our DFT code, another code. The quickest 26 of 28 steps that were searched afresh in both codes had the same sort of outcome, though in one a search found only a part of the path. Their r²SCAN+rVV10 barriers and other energies differed by a mean 0.018 eV (under 2%), and by at most 0.05 eV but for two reaction energies (0.13 and 0.28 eV), whose searches probably found different products. The other 2 weren't compared. RPBE has no dispersion term, so can put a state that dispersion binds, as it does a large adsorbed molecule, far too high. The methods' agreement is therefore also counted without it. A value “on a cluster” is a hybrid's on the slab, corrected to the named method on a cluster that is cut from it, and so isn't independent of that hybrid's."}, {"for": ["Br"], "about": "Plane-wave PAW DFT on slabs in VASP 6.6.1, with no zero-point terms. A learned potential proposed the structures, r²SCAN+rVV10 converged them, and any other method is a single point on those. Where 17 saddles from the same search were set against experiments, mostly for small molecules on silicon and metals, r²SCAN+rVV10's energy from the gas was off by 0.38 eV on average (70% of their mean size), and too low in 16. Against seven measured activation energies of eliminations from silanes, halodisilanes and germanes in the gas, r²SCAN+rVV10 with zero-point terms was off by 0.18 eV on average (8%), and missed our mark on the changes between like reactions (0.28 eV off, or about 100% of their mean size). On those molecules ωB97M-V (7%) and CCSD(T) (5%) met our marks. The highest step of one atom's removal didn't predict the measured activation energies of eight whole etches of Si and SiO₂, and missed our mark. Three of those, all by halogens or their atoms, had a stage for which no path to a stable product was found, and the other five were off by 0.8 eV on average (about 80%). These checks, and any counts of repeated searches, are from calculations in our DFT code, another code. The quickest 26 of 28 steps that were searched afresh in both codes had the same sort of outcome, though in one a search found only a part of the path. Their r²SCAN+rVV10 barriers and other energies differed by a mean 0.018 eV (under 2%), and by at most 0.05 eV but for two reaction energies (0.13 and 0.28 eV), whose searches probably found different products. The other 2 weren't compared. RPBE has no dispersion term, so can put a state that dispersion binds, as it does a large adsorbed molecule, far too high. The methods' agreement is therefore also counted without it."}], "members": [{"member": "F", "note": "No saddle was found. Its own record lists a doubt. A search for the etchant's first reaction there has a record of its own. Its path was found by leading the etchant in along one line, and a free one may react elsewhere first. Its molecule's second half binds only later, and may well land elsewhere.", "r²SCAN+rVV10": 0.0}, {"member": "Br", "note": "No path was found. A search for the etchant's first reaction there has a record of its own. In its product one of the etchant's halogens bridges two atoms."}, {"member": "I", "note": "Its own record lists a doubt.", "r²SCAN+rVV10": 2.5, "HSE06-D3(BJ)": 2.26, "rev-vdW-DF2": 2.39, "RPBE": 2.94, "ωB97M-V on a cluster": 2.29}]}, {"quantity": "the reaction energy, in eV", "methods_and_checks": [{"for": ["F", "I"], "about": "Plane-wave PAW DFT on slabs in VASP 6.6.1, with no zero-point terms. A learned potential proposed the structures, r²SCAN+rVV10 converged them, and any other method is a single point on those. Where 17 saddles from the same search were set against experiments, mostly for small molecules on silicon and metals, r²SCAN+rVV10's energy from the gas was off by 0.38 eV on average (70% of their mean size), and too low in 16. Against seven measured activation energies of eliminations from silanes, halodisilanes and germanes in the gas, r²SCAN+rVV10 with zero-point terms was off by 0.18 eV on average (8%), and missed our mark on the changes between like reactions (0.28 eV off, or about 100% of their mean size). On those molecules ωB97M-V (7%) and CCSD(T) (5%) met our marks. The highest step of one atom's removal didn't predict the measured activation energies of eight whole etches of Si and SiO₂, and missed our mark. Three of those, all by halogens or their atoms, had a stage for which no path to a stable product was found, and the other five were off by 0.8 eV on average (about 80%). These checks, and any counts of repeated searches, are from calculations in our DFT code, another code. The quickest 26 of 28 steps that were searched afresh in both codes had the same sort of outcome, though in one a search found only a part of the path. Their r²SCAN+rVV10 barriers and other energies differed by a mean 0.018 eV (under 2%), and by at most 0.05 eV but for two reaction energies (0.13 and 0.28 eV), whose searches probably found different products. The other 2 weren't compared. RPBE has no dispersion term, so can put a state that dispersion binds, as it does a large adsorbed molecule, far too high. The methods' agreement is therefore also counted without it. A value “on a cluster” is a hybrid's on the slab, corrected to the named method on a cluster that is cut from it, and so isn't independent of that hybrid's."}, {"for": ["Br"], "about": "Plane-wave PAW DFT on slabs in VASP 6.6.1, with no zero-point terms. A learned potential proposed the structures, r²SCAN+rVV10 converged them, and any other method is a single point on those. Where 17 saddles from the same search were set against experiments, mostly for small molecules on silicon and metals, r²SCAN+rVV10's energy from the gas was off by 0.38 eV on average (70% of their mean size), and too low in 16. Against seven measured activation energies of eliminations from silanes, halodisilanes and germanes in the gas, r²SCAN+rVV10 with zero-point terms was off by 0.18 eV on average (8%), and missed our mark on the changes between like reactions (0.28 eV off, or about 100% of their mean size). On those molecules ωB97M-V (7%) and CCSD(T) (5%) met our marks. The highest step of one atom's removal didn't predict the measured activation energies of eight whole etches of Si and SiO₂, and missed our mark. Three of those, all by halogens or their atoms, had a stage for which no path to a stable product was found, and the other five were off by 0.8 eV on average (about 80%). These checks, and any counts of repeated searches, are from calculations in our DFT code, another code. The quickest 26 of 28 steps that were searched afresh in both codes had the same sort of outcome, though in one a search found only a part of the path. Their r²SCAN+rVV10 barriers and other energies differed by a mean 0.018 eV (under 2%), and by at most 0.05 eV but for two reaction energies (0.13 and 0.28 eV), whose searches probably found different products. The other 2 weren't compared. RPBE has no dispersion term, so can put a state that dispersion binds, as it does a large adsorbed molecule, far too high. The methods' agreement is therefore also counted without it."}], "members": [{"member": "F", "note": "Its own record lists a doubt. A search for the etchant's first reaction there has a record of its own.", "r²SCAN+rVV10": -7.07, "CCSD(T) on a cluster": -7.11, "HSE06-D3(BJ)": -6.82, "rev-vdW-DF2": -6.63, "RPBE": -5.89, "ωB97M-V on a cluster": -7.2}, {"member": "Br", "note": "Its own record lists a doubt. A search for the etchant's first reaction there has a record of its own. It's to the lowest product found.", "r²SCAN+rVV10": -0.65, "HSE06-D3(BJ)": -0.82, "rev-vdW-DF2": -0.59, "RPBE": 0.46}, {"member": "I", "note": "Its own record lists a doubt. It's to the lowest product found. The path's own is +1.49 eV in r²SCAN+rVV10.", "r²SCAN+rVV10": 0.84, "HSE06-D3(BJ)": 0.48, "rev-vdW-DF2": 0.71, "RPBE": 1.87}], "agreement": {"margin": 0.03, "all methods but CCSD(T) on a cluster and RPBE and ωB97M-V on a cluster": {"on_each_member's_sign": {"agree": 3, "disagree": 0}, "on_each_pair's_order": {"agree": 3, "disagree": 0}}, "all methods": {"on_each_member's_sign": {"agree": 2, "disagree": 1}, "on_each_pair's_order": {"agree": 3, "disagree": 0}}, "HSE06-D3(BJ) against r²SCAN+rVV10": {"on_each_member's_sign": {"agree": 3, "disagree": 0}, "on_each_pair's_order": {"agree": 3, "disagree": 0}, "mean_difference": -0.0933, "mean_absolute_difference_as_percent_of_the_mean_size": 9.1, "mean_absolute_difference_in_changes_between_members_as_percent_of_their_mean_size": 7.7}, "rev-vdW-DF2 against r²SCAN+rVV10": {"on_each_member's_sign": {"agree": 3, "disagree": 0}, "on_each_pair's_order": {"agree": 3, "disagree": 0}, "mean_difference": 0.123, "mean_absolute_difference_as_percent_of_the_mean_size": 7.4, "mean_absolute_difference_in_changes_between_members_as_percent_of_their_mean_size": 7.2}, "RPBE against r²SCAN+rVV10": {"on_each_member's_sign": {"agree": 2, "disagree": 1}, "on_each_pair's_order": {"agree": 3, "disagree": 0}, "mean_difference": 1.11, "mean_absolute_difference_as_percent_of_the_mean_size": 38.8, "mean_absolute_difference_in_changes_between_members_as_percent_of_their_mean_size": 1.9}}}, {"quantity": "the adsorption energy, in eV", "methods_and_checks": [{"for": ["Br"], "about": "Plane-wave PAW DFT on slabs in VASP 6.6.1, with no zero-point terms. A learned potential proposed the structures, r²SCAN+rVV10 converged them, and any other method is a single point on those. Where 17 saddles from the same search were set against experiments, mostly for small molecules on silicon and metals, r²SCAN+rVV10's energy from the gas was off by 0.38 eV on average (70% of their mean size), and too low in 16. Against seven measured activation energies of eliminations from silanes, halodisilanes and germanes in the gas, r²SCAN+rVV10 with zero-point terms was off by 0.18 eV on average (8%), and missed our mark on the changes between like reactions (0.28 eV off, or about 100% of their mean size). On those molecules ωB97M-V (7%) and CCSD(T) (5%) met our marks. The highest step of one atom's removal didn't predict the measured activation energies of eight whole etches of Si and SiO₂, and missed our mark. Three of those, all by halogens or their atoms, had a stage for which no path to a stable product was found, and the other five were off by 0.8 eV on average (about 80%). These checks, and any counts of repeated searches, are from calculations in our DFT code, another code. The quickest 26 of 28 steps that were searched afresh in both codes had the same sort of outcome, though in one a search found only a part of the path. Their r²SCAN+rVV10 barriers and other energies differed by a mean 0.018 eV (under 2%), and by at most 0.05 eV but for two reaction energies (0.13 and 0.28 eV), whose searches probably found different products. The other 2 weren't compared. RPBE has no dispersion term, so can put a state that dispersion binds, as it does a large adsorbed molecule, far too high. The methods' agreement is therefore also counted without it."}, {"for": ["I"], "about": "Plane-wave PAW DFT on slabs in VASP 6.6.1, with no zero-point terms. A learned potential proposed the structures, r²SCAN+rVV10 converged them, and any other method is a single point on those. Where 17 saddles from the same search were set against experiments, mostly for small molecules on silicon and metals, r²SCAN+rVV10's energy from the gas was off by 0.38 eV on average (70% of their mean size), and too low in 16. Against seven measured activation energies of eliminations from silanes, halodisilanes and germanes in the gas, r²SCAN+rVV10 with zero-point terms was off by 0.18 eV on average (8%), and missed our mark on the changes between like reactions (0.28 eV off, or about 100% of their mean size). On those molecules ωB97M-V (7%) and CCSD(T) (5%) met our marks. The highest step of one atom's removal didn't predict the measured activation energies of eight whole etches of Si and SiO₂, and missed our mark. Three of those, all by halogens or their atoms, had a stage for which no path to a stable product was found, and the other five were off by 0.8 eV on average (about 80%). These checks, and any counts of repeated searches, are from calculations in our DFT code, another code. The quickest 26 of 28 steps that were searched afresh in both codes had the same sort of outcome, though in one a search found only a part of the path. Their r²SCAN+rVV10 barriers and other energies differed by a mean 0.018 eV (under 2%), and by at most 0.05 eV but for two reaction energies (0.13 and 0.28 eV), whose searches probably found different products. The other 2 weren't compared. RPBE has no dispersion term, so can put a state that dispersion binds, as it does a large adsorbed molecule, far too high. The methods' agreement is therefore also counted without it. A value “on a cluster” is a hybrid's on the slab, corrected to the named method on a cluster that is cut from it, and so isn't independent of that hybrid's."}], "members": [{"member": "Br", "note": "Its own record lists a doubt. A search for the etchant's first reaction there has a record of its own. In its product one of the etchant's halogens bridges two atoms.", "r²SCAN+rVV10": -0.33, "HSE06-D3(BJ)": -0.36, "rev-vdW-DF2": -0.38, "RPBE": 0.0}, {"member": "I", "note": "Its own record lists a doubt.", "r²SCAN+rVV10": -0.43, "HSE06-D3(BJ)": -0.55, "rev-vdW-DF2": -0.5, "RPBE": -0.02, "ωB97M-V on a cluster": -0.41}], "agreement": {"margin": 0.03, "all methods but RPBE and ωB97M-V on a cluster": {"on_each_member's_sign": {"agree": 2, "disagree": 0}, "on_each_pair's_order": {"agree": 1, "disagree": 0}}, "all methods": {"on_each_member's_sign": {"agree": 0, "disagree": 0, "too_close_to_tell": 2}, "on_each_pair's_order": {"agree": 0, "disagree": 0, "too_close_to_tell": 1}}, "HSE06-D3(BJ) against r²SCAN+rVV10": {"on_each_member's_sign": {"agree": 2, "disagree": 0}, "on_each_pair's_order": {"agree": 1, "disagree": 0}, "mean_difference": -0.075, "mean_absolute_difference_as_percent_of_the_mean_size": 19.7, "mean_absolute_difference_in_changes_between_members_as_percent_of_their_mean_size": 90.0}, "rev-vdW-DF2 against r²SCAN+rVV10": {"on_each_member's_sign": {"agree": 2, "disagree": 0}, "on_each_pair's_order": {"agree": 1, "disagree": 0}, "mean_difference": -0.06, "mean_absolute_difference_as_percent_of_the_mean_size": 15.8, "mean_absolute_difference_in_changes_between_members_as_percent_of_their_mean_size": 20.0}, "RPBE against r²SCAN+rVV10": {"on_each_member's_sign": {"agree": 0, "disagree": 0, "too_close_to_tell": 2}, "on_each_pair's_order": {"agree": 0, "disagree": 0, "too_close_to_tell": 1}, "mean_difference": 0.37, "mean_absolute_difference_as_percent_of_the_mean_size": 97.4, "mean_absolute_difference_in_changes_between_members_as_percent_of_their_mean_size": 80.0}}}]}